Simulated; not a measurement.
{"formula": "LaScSb", "space_group": "I4/mmm", "property": "Bader charges", "method": {"name": "r²SCAN+rVV10, with Bader's analysis of the density", "program": "our DFT code", "known_error": "In our tests on over 100 crystals, our DFT code's and VASP's mean charges of an element differed by 0.01 e in the median, and by about 0.3 e at most, in perchlorates, where our DFT code's match a calculation with all the electrons."}, "notes": ["A Bader charge is not an oxidation state: in a salt it's usually smaller, and in an alloy it also counts how the atoms share the space.", "Our own script averages the atoms' charges, and gives any maximum of the density on a bond between two like atoms of a non-metal or metalloid to those atoms.", "Electrons between the atoms, as in an electride, count as an atom's unless the density has a maximum there.", "The values leave out spin–orbit coupling.", "The remaining notes are on the crystal's structure and ground state.", "r²SCAN+rVV10 can give a metal moments that are too large, or that the real one lacks, and can choose the wrong order."], "caution": "The crystal's structure or ground state is in some doubt; see the notes after the results.", "structure": {"cell": {"a": 4.484, "c": 17.096}, "sites": [["La", "4e", 0, 0, 0.1768], ["Sc", "4c", 0, 0.5, 0], ["Sb", "4e", 0, 0, 0.3778]], "relaxed_in": "r²SCAN+rVV10", "starting_structure": "a calculated one from the Materials Project"}, "values": {"mean_charges_e": {"La": 1.19, "Sc": 0.86, "Sb": -2.05}, "mean_basin_volumes_Å3": {"La": 27.4, "Sc": 17.9, "Sb": 40.7}}, "ground_state": {"method": "r²SCAN+rVV10", "program": "our DFT code", "energy_above_hull_meV_per_atom": 0, "magnetic_order": "ferromagnetic"}, "notes_on_the_results": {"notes": ["The remaining notes are on the crystal's structure and ground state.", "Learned potentials relaxed some other structures of this formula and put them higher, and DFT didn't calculate them, so one may still be lower.", "Spin–orbit coupling takes the ground state's density of states at the Fermi level from 0.70 to 1.25 per eV per atom. So large a change may come from a sharp peak, and is then unreliable."]}, "run_times": {"this_property": ["Our DFT code, r²SCAN+rVV10 single point with Bader charges (6 atoms, 512 k-points, spin-polarised): 1.8 min on 4 vCPUs (AMD EPYC)."]}}